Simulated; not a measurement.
{"formula": "RuCu3Zn4", "space_group": "P4/mmm", "property": "Mössbauer parameters", "of": {"nucleus": "99Ru"}, "method": {"name": "r²SCAN", "program": "dft", "known_error": "In our tests its isomer shifts missed 11 measured ones by 0.06 mm/s on average, of a range of 1.9."}, "notes": ["The parameters are for atoms at rest. Velocities are for the γ ray of 89.4 keV. The coupling is eQVzz, for the excited level's tabulated quadrupole moment Q of +231 mb (Stone, IAEA, INDC(NDS)-0833, 2021).", "The isomer shift is against Ru metal, from the density at the nucleus by a straight line that is fitted to the measured shifts of 11 sites. Four of those are complex ions, which we calculated in salts of our own choice. We haven't compared this nucleus's calculated couplings with measured ones."], "structure": {"cell": {"a": 3.941, "c": 6.538}, "sites": [["Ru", "1a", 0, 0, 0], ["Cu", "1b", 0, 0, 0.5], ["Cu", "1c", 0.5, 0.5, 0], ["Cu", "1d", 0.5, 0.5, 0.5], ["Zn", "4i", 0, 0.5, 0.254]], "relaxed_in": "r²SCAN", "starting_structure": "a calculated one from the Alexandria database"}, "values": {"sites": {"Ru": {"isomer_shift_mm_per_s": -0.58, "quadrupole_coupling_mm_per_s": 0.18, "Vzz_1e21_V_per_m2": 2.3, "asymmetry": 0, "Vzz_axis": "along c"}}}, "ground_state": {"method": "r²SCAN", "program": "dft", "energy_above_hull_meV_per_atom": 34, "magnetic_order": "none"}, "notes_on_the_results": {"notes": ["By Löwdin's projections, Ru's d orbitals hold 8.06 electrons, and dxy + dx²−y² − (dxz + dyz)/2 − dz² is +0.03, with z along the axis of Vzz. These counts move charge from anions to cations, so they compare only between sites with like neighbours, and to about 0.03 electron. A positive imbalance makes Vzz more positive, but uneven p orbitals, which aren't counted, often outweigh it."]}, "run_times": {"this_property": ["r²SCAN single point with electric field gradients (8 atoms, 3,872 k-points): 18 s on 16 vCPUs (AMD EPYC).", "r²SCAN single point with electric field gradients (8 atoms, 1,792 k-points): 39 s on 4 vCPUs (AMD EPYC).", "r²SCAN single point (8 atoms, 810 k-points): 23 s on 4 vCPUs (AMD EPYC).", "Together these used 8.9 vCPU-minutes."]}}